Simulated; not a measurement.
{"formula": "CaLaAgIn", "space_group": "F-43m", "property": "relaxed structure and formation energy", "method": {"name": "r²SCAN", "program": "dft", "known_error": "On alloys and other crystals with few anions or none in our tests, it missed measured formation enthalpies by 0.05 eV per atom and volumes by 1.5% on average. Its competing phases and elements may have used any of our builds. Put on one zero, their energies agreed within 0.13 meV per atom in nine of ten, but about one magnetic run in fifty ended in another state."}, "notes": ["A learned potential took the relaxation's first steps, and DFT finished it. No distortion of lower symmetry was looked for, except any that an order of spins or orbitals brings, so the crystal may be unstable against one.", "The hull is built from a list of measured and predicted phases of these elements, in the same method. Most of those were relaxed by a learned potential and then loosely by DFT, which in a few left the potential's cell as it was.", "In our tests the cohesive energies of 22 transition metals missed by 0.4 eV per atom on average, and a compound carries its elements' errors in proportion.", "The states at the Fermi level are averaged over about 0.1 eV.", "Our list of phases has no other structure of this formula, so none was compared."], "structure": {"cell": {"a": 7.678}, "sites": [["Ca", "4a", 0, 0, 0], ["La", "4b", 0.5, 0.5, 0.5], ["Ag", "4c", 0.25, 0.25, 0.25], ["In", "4d", 0.75, 0.75, 0.75]], "relaxed_in": "r²SCAN", "before_relaxation": {"source": "a calculated one from the Alexandria database", "space_group": "F-43m", "cell": {"a": 7.694}, "sites": [["Ca", "4a", 0, 0, 0], ["La", "4b", 0.5, 0.5, 0.5], ["Ag", "4c", 0.25, 0.25, 0.25], ["In", "4d", 0.75, 0.75, 0.75]]}}, "values": {"formation_energy_eV_per_atom": -0.48, "energy_above_hull_meV_per_atom": 15, "cohesive_energy_eV_per_atom": 3.3, "band_gap_eV": 0.0, "states_at_fermi_level_per_eV_per_atom": 0.68, "unenhanced_sommerfeld_coefficient_mJ_per_K2_per_mol_of_atoms": 1.61, "density_g_per_cm3": 5.89, "volume_Å3_per_atom": 28.29, "magnetic_order": "none", "dimensions_of_bonding": 3, "is_polar": false, "nearest_neighbours_Å": {"Ca–Ag": 3.32, "La–Ag": 3.32, "La–In": 3.32}, "neighbours": {"Ca": "4 Ag at 3.32 Å, 4 In at 3.32 Å and 6 La at 3.84 Å", "La": "4 Ag at 3.32 Å, 4 In at 3.32 Å and 6 Ca at 3.84 Å", "Ag": "4 La at 3.32 Å and 4 Ca at 3.32 Å", "In": "4 La at 3.32 Å and 4 Ca at 3.32 Å"}, "shortest_distances_of_other_pairs_Å": {"Ag–In": 3.84}, "lowest_mixture_of_other_formulas": [{"formula": "LaAgIn", "space_group": "Imm2", "share_of_atoms": 0.375, "formation_energy_eV_per_atom": -0.546, "structure_is_from": "Alexandria"}, {"formula": "CaLaIn", "space_group": "P6_3/mmc", "share_of_atoms": 0.375, "formation_energy_eV_per_atom": -0.569, "structure_is_from": "OQMD"}, {"formula": "CaAg", "space_group": "Cmcm", "share_of_atoms": 0.25, "formation_energy_eV_per_atom": -0.306, "structure_is_from": "the Materials Project"}], "energy_above_that_mixture_meV_per_atom": 15}, "notes_on_the_results": {"notes": ["The formation energy is relative to fcc Ca, double hcp La, fcc Ag and tetragonal In.", "No lower state came from starting with parallel or opposed spins."]}, "run_times": {"relaxation_and_ground_state": ["The learned potential PET-MAD, first guess at the structure, which DFT may not use (4 atoms): 14 s on 4 vCPUs (AMD EPYC).", "r²SCAN single point, 9 runs: from 6 s (4 atoms, 7×7×7 k-mesh, light settings) to 29 s (8 atoms, 256 k-points, spin-polarised, light settings) on 4 vCPUs (AMD EPYC), summing to 1.9 min.", "r²SCAN relaxation, 2 runs (4 atoms): 7 s (7×7×7 k-mesh, 4 steps) and 25 s (12×12×12 k-mesh, 3 steps) on 4 vCPUs (AMD EPYC).", "r²SCAN single point with band energies (4 atoms, 7×7×7 k-mesh, bands at 72 k-points): 11 s on 4 vCPUs (AMD EPYC).", "Together these used 12 vCPU-minutes."]}}